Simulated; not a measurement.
{"formula": "Tb2Si2O7", "space_group": "P-1", "property": "surface energy and band edges", "of": {"face": "(0 1 -1)", "termination": "3 O, with O at 0.14 Å beneath it as cut"}, "method": {"name": "r²SCAN on a slab, with HSE06 for the band edges that are marked so", "program": "our DFT code", "known_error": "In our tests on ten faces, ionisation energies were on average 0.4 eV off in HSE06 and 0.8 in r²SCAN, and up to 1.1 and 1.7 too low (MgO), and seven faces' affinities 0.3 and 0.4 eV off on average, and up to 0.9 and 1.2; the surface energy is untested."}, "notes": ["The cut parts groups that share a corner in the crystal, and leaves the bridging O on only one of them. Such a face may bond again in a way that wasn't found, and lie much lower.", "The band edges are the crystal's own, and leave out the face's states in the gap.", "The cut breaks 9.1 Tb–O (2.31 to 2.80 Å) and 4.5 Si–O (1.63 to 1.65 Å) bonds per nm², for the two new faces together.", "The band edges leave out the 4f levels of Tb, which may really lie in the gap and set the ionisation energy or the affinity.", "The slab is bare and stoichiometric. A learned potential (PET-OMat) chose its cut and starting positions, from which r²SCAN relaxed it, with its middle held. A reconstruction may have been missed.", "The remaining notes are on the crystal's structure and ground state.", "Tb is calculated as trivalent, with its 4f electrons held in the core, so their moment and levels are left out. Its PAW file is pslibrary's, regenerated with an added f projector that was set by agreement with VASP.", "Tb's filled 4f level can really lie above the anions' bands, and narrow the gap greatly.", "The gap in r²SCAN is usually too narrow, unless a real 4f level lies inside it."], "caution": "Some of these results are doubtful; see the notes after them.", "structure": {"cell": {"a": 6.628, "b": 6.655, "c": 12.049, "alpha": 94.2, "beta": 90.87, "gamma": 91.72}, "sites": [["Tb", "2i", 0.0513, 0.326, 0.1158], ["Tb", "2i", 0.1171, 0.0886, 0.3591], ["Tb", "2i", 0.3268, 0.8264, 0.1085], ["Tb", "2i", 0.369, 0.225, 0.632], ["Si", "2i", 0.1451, 0.6249, 0.3821], ["Si", "2i", 0.1549, 0.1503, 0.8839], ["Si", "2i", 0.3766, 0.7281, 0.5955], ["Si", "2i", 0.4886, 0.6676, 0.8254], ["O", "2i", 0.0009, 0.3347, 0.918], ["O", "2i", 0.0018, 0.9894, 0.8145], ["O", "2i", 0.0358, 0.2301, 0.5733], ["O", "2i", 0.0745, 0.4174, 0.3139], ["O", "2i", 0.2273, 0.9075, 0.6228], ["O", "2i", 0.2308, 0.0856, 0.0035], ["O", "2i", 0.2877, 0.7789, 0.314], ["O", "2i", 0.2885, 0.5747, 0.4909], ["O", "2i", 0.3015, 0.7094, 0.9064], ["O", "2i", 0.3482, 0.2114, 0.8137], ["O", "2i", 0.3565, 0.4879, 0.1261], ["O", "2i", 0.3784, 0.1385, 0.2108], ["O", "2i", 0.4001, 0.5733, 0.696], ["O", "2i", 0.4155, 0.1717, 0.4458]], "relaxed_in": "r²SCAN", "starting_structure": "a measured one from the Crystallography Open Database", "slab": {"atoms": 132, "thickness_A": 18.0, "surface_cell": {"a": 6.63, "b": 13.33, "gamma": 88.4}}}, "values": {"surface_energy_J_per_m2": 1.11, "ionisation_energy_eV": 7.64, "electron_affinity_eV": 2.25, "ionisation_energy_hse06_eV": 8.44, "electron_affinity_hse06_eV": 1.99, "gap_at_face_eV": 4.98, "filled_surface_states_above_valence_top_eV": 0.29, "empty_surface_states_below_conduction_bottom_eV": 0.12, "tensile_surface_stress_averaged_over_directions_N_per_m": 2.8, "outer_atoms_move_out_from_slab_middle_A": {"O": {"least": -0.19, "greatest": 0.51}}}, "ground_state": {"method": "r²SCAN", "program": "our DFT code", "energy_above_hull_meV_per_atom": 0, "magnetic_order_without_4f_moments": "none"}, "notes_on_the_results": {"notes": ["Relaxing forms new Si–O bonds of 1.60 Å in place of severed ones.", "It moves O atoms by up to 1.7 Å, so the values are of a face that has rearranged, and may no longer end as it was cut.", "Another cut of this face gives 1.24 J/m²."]}, "run_times": {"this_property": ["The learned potential PET-OMat, first guess at the structure, which DFT may not use (44 atoms): 22 s on 4 vCPUs (AMD EPYC).", "The learned potential PET-OMat, screening and relaxations of candidate slabs, 4 runs: from 4.2 min (at most 128 atoms, 1 face) to 14 min (at most 200 atoms, 6 faces) on 16 vCPUs (AMD EPYC), summing to 34 min.", "Our DFT code, r²SCAN relaxation in a fixed cell, 10 runs (cell with vacuum): from 29 s (44 atoms, 9 k-points, 5 steps) to 2.9 min (132 atoms, 6 k-points, 7 steps) on 16 vCPUs, summing to 14 min.", "Our DFT code, r²SCAN single point, 17 runs: from 15 s (88 atoms, 2 k-points, cell with vacuum) to 2.0 min (132 atoms, 8 k-points, cell with vacuum) on 16 vCPUs, summing to 14 min.", "Our DFT code, r²SCAN single point, 2 runs (44 atoms, 4 k-points, cell with vacuum): 29 to 32 s each on 4 vCPUs (Intel Xeon).", "Our DFT code, r²SCAN single point with band energies, 7 runs: from 10 s (44 atoms, 18 k-points, bands at 1 k-point) to 5.0 min (132 atoms, 8 k-points, bands at 17 k-points, cell with vacuum) on 16 vCPUs, summing to 15 min.", "Our DFT code, HSE06 single point with band energies (44 atoms, 12 k-points, bands at 1 k-point): 7.2 min on 16 vCPUs (Intel Xeon).", "Our DFT code, HSE06 single point, 3 runs (88 atoms, 2 k-points, cell with vacuum): 13 to 19 min each on 32 vCPUs (Intel Xeon), summing to 44 min.", "Our DFT code, HSE06 single point, 2 runs (44 atoms, 4 k-points, cell with vacuum): 5.5 to 14 min each on 16 vCPUs (Intel Xeon).", "Together these used 51 vCPU-hours.", "These runs were for 5 cuts of its faces together."]}}